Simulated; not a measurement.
{"formula": "LiY2AgTe4", "space_group": "P2/m", "property": "electric field gradients and quadrupole couplings", "method": {"name": "r²SCAN+rVV10", "program": "dft", "known_error": "In our tests on 74 crystals, 83 quadrupole couplings of various elements lay typically 10% from the measured ones, and within 25% four times in five, though small ones can be far off."}, "notes": ["The gradients are for atoms at rest. Vzz is the tensor's principal value of largest size. A coupling is the size of eQVzz/h, for the isotope's tabulated quadrupole moment Q (Stone, IAEA, INDC(NDS)-0833, 2021). A site's number counts its element's sites in the structure's order.", "Spin–orbit coupling is left out, which can move the gradients at and beside Te. In our tests it moved some heavy elements' by next to nothing, and Bi's in Bi₂Se₃ by over half.", "The remaining notes are on the crystal's structure and ground state.", "r²SCAN+rVV10 puts Cu's and Ag's filled d levels too high, so such a compound's gap is typically 0.6 to 1.1 eV too narrow, and can close.", "With spin–orbit coupling a gap in r²SCAN+rVV10 is usually too narrow, so it needn't be nearer the real one than the gap without."], "structure": {"cell": {"a": 7.449, "b": 4.347, "c": 7.527, "beta": 109.89}, "sites": [["Li", "1a", 0, 0, 0], ["Ag", "1f", 0, 0.5, 0.5], ["Y", "1e", 0.5, 0.5, 0], ["Y", "1g", 0.5, 0, 0.5], ["Te", "2m", 0.245, 0, 0.7485], ["Te", "2n", 0.2458, 0.5, 0.2468]], "relaxed_in": "r²SCAN+rVV10", "starting_structure": "a calculated one from the Alexandria database"}, "values": {"sites": {"Li": {"Vzz_1e21_V_per_m2": 0.008, "asymmetry": 0.22, "Vzz_axis": "at 57° to its shortest bond (to Te)", "isotope": "7Li", "quadrupole_coupling_size_MHz": 0.0082, "highest_NQR_line_MHz": 0.0041}, "Ag": {"Vzz_1e21_V_per_m2": 0.42, "asymmetry": 0.09}, "Y1": {"Vzz_1e21_V_per_m2": -0.4, "asymmetry": 0.31}, "Y2": {"Vzz_1e21_V_per_m2": -0.31, "asymmetry": 0.47}, "Te1": {"Vzz_1e21_V_per_m2": -4.63, "asymmetry": 0.16}, "Te2": {"Vzz_1e21_V_per_m2": 4.24, "asymmetry": 0.14}}}, "ground_state": {"method": "r²SCAN+rVV10", "program": "dft", "energy_above_hull_meV_per_atom": 33, "magnetic_order": "none"}, "run_times": {"this_property": ["r²SCAN+rVV10 single point with electric field gradients (8 atoms, 168 k-points): 36 s on 4 vCPUs (Intel Xeon)."]}}